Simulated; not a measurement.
{"formula": "HgCd3Se4", "space_group": "Pmn2_1", "property": "doping limits", "method": {"name": "r²SCAN+rVV10 supercells of the charged native defects, at one k-point, corrected for their size, and set against HSE06's band edges", "program": "VASP 6.6.1, with our DFT code for the band edges and the permittivity, and pydefect 0.10.1 for the correction", "known_error": "Where two crystals' limits differed by 0.75 eV or more, the one with the lower value had reached the higher measured carrier density in 26 of 26 p-type pairs, mostly against three oxides, and 36 of 47 n-type ones, and in wide gaps the limits can be too hopeful by 0.7 eV or more."}, "notes": ["The limits are from vacancies of Hg, Cd and Se; interstitial Hg, Cd and Se; the antisites Se on Hg, Se on Cd, Hg on Se and Cd on Se. Net charges are in brackets, with any spin. With its electrons paired, each is taken at its usual charges, or, if it has none, at growing charges of both signs, up to one that is too great for it, and beyond 4 only as far as its ions' full charges lead. Unpaired electrons are tried where one of those states has a level for them. A listed state needn't be the defect's stable one anywhere in the gap, and at a high charge may include carriers that the host traps beside it. The supercell has 48 atoms, and its images lie 10.3 Å apart. There, at one mean-value k-point, away from Γ, VASP relaxed 86 defect structures with PBEsol, and then, with r²SCAN+rVV10, each defect's best at each charge that it held. A relaxation stops, often at its first step in the second functional, once it is predicted to gain under 4 meV more in the first or 8 meV in the second, and that gain is counted. One that runs out of steps may have up to 50 meV left. The size correction (after Kumagai and Oba) uses a static permittivity of 11.6 to 12.4 by axis.", "A limit is the Fermi level at which the first of these native defects costs nothing, and says nothing of whether a dopant dissolves or is shallow.", "The remaining notes are on the crystal's structure and ground state.", "Without spin–orbit coupling, a narrow gap in r²SCAN+rVV10 of a compound of Sb, Te, Hg or Tl can be too wide as well as too narrow.", "With spin–orbit coupling a gap in r²SCAN+rVV10 is usually too narrow, so it needn't be nearer the real one than the gap without."], "caution": "Some of these results are doubtful; see the notes after them.", "values": {"host_band_gap_eV": 1.14, "p_type_limit_above_valence_band_eV": null, "n_type_limit_below_conduction_band_eV": -0.54, "growth_for_these_limits": "the best for each doping"}, "structure": {"cell": {"a": 8.643, "b": 7.488, "c": 7.061}, "sites": [["Hg", "2a", 0, 0.1661, 0], ["Cd", "2a", 0, 0.8335, 0.5008], ["Cd", "4b", 0.25, 0.6665, 0.0006], ["Se", "2a", 0, 0.1665, 0.6222], ["Se", "2a", 0, 0.8311, 0.1261], ["Se", "4b", 0.2485, 0.6658, 0.626]], "relaxed_in": "r²SCAN+rVV10", "starting_structure": "a calculated one from the Alexandria database"}, "ground_state": {"method": "r²SCAN+rVV10", "program": "our DFT code", "energy_above_hull_meV_per_atom": 11, "magnetic_order": "none"}, "notes_on_the_results": {"notes": ["Aligned by the mean electrostatic potential, HSE06's valence-band top lies 0.26 eV below r²SCAN+rVV10's, and its conduction-band bottom 0.26 eV above r²SCAN+rVV10's, whose gap is 0.62 eV with the supercell's settings. These values leave out spin–orbit coupling, which narrows the ground state's gap by 0.11 eV. The chemical potentials are bounded by the crystal's competing phases, calculated in our DFT code with r²SCAN+rVV10 at 0 K. Any lower form of its own formula is ignored. These energies put the crystal 11 meV per atom above its competing phases of other formulas, which is within the functional's error, so it is taken as level with them, which narrows the chemical potentials' range or fixes them.", "p-type limit: not settled, since the whole cell rearranged around one form of Cd on Se (4+), which might pin first. The structures that did settle put it at −0.22 eV or more, counted from the valence-band top into the gap. Only with the Fermi level at that value would interstitial Cd (2+) cost nothing. This is with chemical potentials, counted from the elements at 0 K, of −0.51 eV for Hg, −1.45 eV for Cd and 0.00 eV for Se, in equilibrium with elemental Se, solid CdSe from the Materials Project and solid HgSe from the Materials Project.", "In that growth, with the Fermi level at the valence-band top, the formation energies, in the order in which the donors would pin it, are 0.44 eV for interstitial Cd (2+), 0.59 eV for interstitial Hg (2+), 0.73 eV for Se on Cd (2+), 0.91 eV for Se on Hg (2+), 0.92 eV for the Se vacancy (2+), 0.99 eV for Hg on Se (2+), 2.22 eV for Cd on Se (4+), 2.59 eV for Cd on Se (3+, spin 1/2), 0.94 eV for Se on Cd (+, spin 1/2), 1.01 eV for Se on Hg (+, spin 1/2), 1.17 eV for interstitial Hg (+, spin 1/2), 2.45 eV for Cd on Se (2+), 1.73 eV for interstitial Cd (+, spin 1/2) and 3.57 eV for Cd on Se (+, spin 1/2). Where a defect costs more at a greater charge, by these energies it never takes that charge with the Fermi level in the gap. Interstitial Cd (2+) has 6 Se at 2.77 to 3.21 Å and 3 Cd at 3.09 Å.", "n-type limit: −0.54 eV, counted from the conduction-band bottom into the gap, and so inside the band. Only with the Fermi level there would the Cd vacancy (2−) cost nothing. This is with chemical potentials, counted from the elements at 0 K, of 0.00 eV for Hg, −0.95 eV for Cd and −0.51 eV for Se, in equilibrium with elemental Hg, solid CdSe from the Materials Project and solid HgSe from the Materials Project.", "In that growth, with the Fermi level at the conduction-band bottom, the formation energies, in the order in which the acceptors would pin it, are 1.09 eV for the Cd vacancy (2−), 1.18 eV for the Hg vacancy (2−), 2.79 eV for the Se vacancy (2−), 3.36 eV for interstitial Se (2−), 3.48 eV for Hg on Se (2−), 7.16 eV for Hg on Se (4−), 5.38 eV for Hg on Se (3−, spin 1/2), 1.92 eV for the Cd vacancy (−, spin 1/2), 8.16 eV for Cd on Se (4−), 2.04 eV for the Hg vacancy (−, spin 1/2), 6.40 eV for Cd on Se (3−, spin 1/2), 4.44 eV for Cd on Se (2−), 2.29 eV for the Se vacancy (−, spin 1/2), 2.85 eV for Hg on Se (−, spin 1/2), 3.05 eV for interstitial Se (−, spin 1/2) and 3.96 eV for Cd on Se (−, spin 1/2). Where a defect costs more at a greater charge, by these energies it never takes that charge with the Fermi level in the gap. For a lower form of Cd on Se (2−) there is only a rough estimate from PBEsol, by which it would pin the Fermi level later. Around the Cd vacancy (2−), its 4 nearest Se (at first 2.64 Å away) move about 0.3 Å inwards.", "Se on Hg (4+), Se on Hg (3+), Se on Cd (4+), Se on Cd (3+), Hg on Se (4+) and Hg on Se (3+) are left out, since each doesn't hold that charge here, and takes electrons from the valence band or from distant atoms. Whether a defect holds a charge was tested only in PBEsol or r²SCAN, so a state that is left out might be held with the Fermi level between r²SCAN's band edge and HSE06's. A hole or an electron in a wide orbital that is made of a band's own states is taken to move with that band's edge from r²SCAN to HSE06. The formation energies above include that change, which is 0.26 eV for the Hg vacancy (−, spin 1/2), 0.26 eV for the Cd vacancy (−, spin 1/2), 0.51 eV for Hg on Se (4−), 0.26 eV for Hg on Se (3−, spin 1/2), 0.51 eV for Cd on Se (4−), 0.26 eV for Cd on Se (−, spin 1/2) and 0.26 eV for Cd on Se (3−, spin 1/2).", "Another form of this crystal is 1 meV per atom lower, so this one may be unstable to a distortion that this supercell can't hold.", "The remaining notes are on the crystal's structure and ground state.", "The ground state's band edges weren't searched for again with spin–orbit coupling, so its gap with that may be too wide."]}, "run_times": {"this_property": ["Our DFT code, r²SCAN single point, 2 runs (16 atoms): 14 s (24 k-points) and 29 s (96 k-points) on 4 vCPUs (AMD EPYC).", "Our DFT code, r²SCAN single point with band energies (16 atoms, 54 k-points, bands at 90 k-points): 44 s on 16 vCPUs (AMD EPYC).", "Our DFT code, r²SCAN single point with band energies (16 atoms, 54 k-points, bands at 4 k-points): 20 s on 4 vCPUs (AMD EPYC).", "Our DFT code, HSE06 single point (16 atoms, 36 k-points): 2.6 min on 32 vCPUs (AMD EPYC).", "Our DFT code, r²SCAN single point with band energies (16 atoms, 54 k-points, bands at 4 k-points): 40 s on 4 vCPUs (AMD EPYC).", "Our DFT code, r²SCAN DFPT Γ-point phonons, permittivity and Born charges with their ground state (16 atoms, 96 k-points, further k-points of its own for the field's response): 5.3 min on 16 vCPUs (AMD EPYC).", "pydefect, finite-size charge corrections, 116 runs: 2 to 3 s each on 4 vCPUs, summing to 4.4 min.", "Its runs, timed or not, include those on the perfect crystal, and any on an element, but not those behind its hull of competing phases."]}}